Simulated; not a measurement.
{"formula": "HgSnTeO6", "space_group": "P-31c", "property": "orbital make-up of the electronic states", "method": {"name": "r²SCAN, with Löwdin's projections of the states", "program": "our DFT code", "known_error": "In our tests on 61 crystals, our DFT code and VASP agreed within 0.05 eV on a centre and 1 point on a share nine times in ten, but another choice of orbitals often changes a share by 10 to 60% of itself, and typically moves a centre by 0.1 eV, or by 0.3 for an early metal's d and 0.7 for a metal's p."}, "notes": ["Our DFT code projects the states on free atoms' orbitals, made orthogonal by Löwdin's method, and our own script averages over energy, so counts and shares are approximate.", "A shell's centre is the mean energy of the middle 80% of its filled states, over all its element's atoms, and its marks are the means around their 10% and 90% points. Its count includes its share of the bonds, so a formally empty shell has one too.", "What a shell has below the lowest energy that is counted, as in the 2s bands of N, O and F, is left out, so its count can be short.", "Energies are from the valence-band top, and states are counted down to −12 eV, or −17 for Hg 5d, Sn 5s and Te 5s. A shell may have gaps between its marks, so its centre is a mean and needn't be a level. Weight in a distant band can pull a mark far out, and the centre too.", "The shares of the highest filled and the lowest empty state are means over any states that are degenerate with them. Those within 0.3 eV can differ, since a flatter band nearby can outweigh that state.", "These states are calculated without spin–orbit coupling, which would split Hg 5d, Sn 5p and Te 5p.", "The remaining notes are on the crystal's structure and ground state.", "The gap of an oxide of Zn, Cd, In or tetravalent Sn in r²SCAN is often half the real one."], "caution": "Some of these results are doubtful; see the notes after them.", "values": {"filled_shells": {"Hg 5d": {"electrons_per_atom": 9.9, "centre_eV": -4.3, "lower_mark_eV": -5.5, "upper_mark_eV": -2.0}, "Sn 5s": {"electrons_per_atom": 0.6, "centre_eV": -6.51, "lower_mark_eV": -9.0, "upper_mark_eV": -4.8}, "Sn 5p": {"electrons_per_atom": 0.9, "centre_eV": -3.96, "lower_mark_eV": -5.9, "upper_mark_eV": -2.1}, "Te 5s": {"electrons_per_atom": 0.7, "centre_eV": -9.56, "lower_mark_eV": -9.9, "upper_mark_eV": -8.1}, "Te 5p": {"electrons_per_atom": 1.2, "centre_eV": -5.24, "lower_mark_eV": -6.1, "upper_mark_eV": -3.2}, "O 2p": {"electrons_per_atom": 5.0, "centre_eV": -2.53, "lower_mark_eV": -6.0, "upper_mark_eV": -0.5}}, "shares_within_0.3_eV_of_the_valence_band_top_percent": {"O 2p": 81, "Hg 5d": 16, "the rest": 3}, "shares_within_0.3_eV_of_the_conduction_band_bottom_percent": {"O 2p": 14, "Te 5s": 12, "Sn 5s": 12, "the rest": 61}, "shares_of_the_highest_filled_state_percent": {"O 2p": 79, "Hg 5d": 19, "the rest": 2}, "shares_of_the_lowest_empty_state_percent": {"Sn 5s": 13, "Te 5s": 13, "O 2p": 9, "the rest": 65}}, "structure": {"cell": {"a": 5.325, "c": 9.772}, "sites": [["Hg", "2b", 0, 0, 0], ["Sn", "2c", "1/3", "2/3", 0.25], ["Te", "2d", "2/3", "1/3", 0.25], ["O", "12i", 0.0184, 0.3792, 0.6395]], "relaxed_in": "r²SCAN", "starting_structure": "a calculated one from the Alexandria database"}, "ground_state": {"method": "r²SCAN", "program": "our DFT code", "energy_above_hull_meV_per_atom": 11, "magnetic_order": "none"}, "notes_on_the_results": {"notes": ["The rest of the states lies in shells that aren't named, such as most elements' outer s, or in no orbital, as between the atoms. At the conduction-band bottom it is so large that the named shells are a poor description. Most metals' empty p shells aren't projected on, so their neighbours' counts and shares take in part of that weight."]}, "run_times": {"this_property": ["Our DFT code, r²SCAN single point with density of states (18 atoms, 108 k-points, 864-point k-mesh for the density of states): 19 s on 16 vCPUs (Intel Xeon)."]}}